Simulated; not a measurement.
{"formula": "Ba3Cu2HgO6", "space_group": "P4/mmm", "property": "band gap", "method": {"name": "HSE06, without phonons or spin–orbit coupling, but for the values that name the coupling", "program": "dft", "known_error": "In our tests on nine magnetic oxides of copper, HSE06's gap was always wider than the measured one, by 1.4 eV on average."}, "notes": ["Whether the gap is direct is judged in the zone of the magnetic cell, which is twice as large as the crystal's primitive cell and folds its bands.", "That is with the moments along c, and is only an estimate, since a magnet's band edges may be other states in the two methods.", "The remaining notes are on the crystal's structure and ground state.", "r²SCAN binds monovalent Cu in oxides too weakly against divalent Cu and the metal, by about 0.1 eV for each Cu atom in our test against measurement. So it makes Cu₂O unstable against CuO and Cu, though the real one is stable.", "r²SCAN can choose the wrong magnetic order, or give one to a crystal that really has none."], "structure": {"cell": {"a": 3.926, "c": 13.37}, "sites": [["Ba", "1a", 0, 0, 0], ["Ba", "2g", 0, 0, 0.2836], ["Cu", "2h", 0.5, 0.5, 0.1452], ["Hg", "1d", 0.5, 0.5, 0.5], ["O", "2h", 0.5, 0.5, 0.3522], ["O", "4i", 0, 0.5, 0.1448]], "relaxed_in": "r²SCAN", "starting_structure": "a calculated one from the Alexandria database"}, "values": {"band_gap_eV": 1.76, "gap_type": "indirect", "least_direct_gap_eV": 2.68, "band_gap_with_spin_orbit_eV": 1.76, "sizes_of_the_largest_moments_within_atomic_spheres_μB": {"Cu": 0.65}}, "ground_state": {"method": "r²SCAN", "program": "dft", "energy_above_hull_meV_per_atom": 20, "band_gap_eV": 0.21, "band_gap_with_spin_orbit_eV": 0.21, "magnetic_order": "antiferromagnetic"}, "notes_on_the_results": {"notes": ["Spin–orbit coupling doesn't change the gap in r²SCAN on this structure, and so is taken not to change HSE06's."]}, "run_times": {"this_property": ["HSE06 single point with band energies, 2 runs (24 atoms, 16 k-points, bands at 4 k-points, spin-polarised): 61 to 80 s each on 16 vCPUs (Intel Xeon)."]}}